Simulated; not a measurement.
{"property": "core-level binding energies and their shifts (XPS)", "surface": "β-Si₃N₄(0001) with 6.0 NH₂ and 6.0 NH per nm²", "species": "What this step leaves on the surface.", "step": "Co-reactant's ligand exchange, on β-Si₃N₄(0001) with 6.0 NH₂ and 6.0 NH per nm²: first AlEt₃ monomer binds at N–H and loses Et as C₂H₆; and in this step NH₃ replaces the grafted group's Et with NH₂, releasing C₂H₆", "equation": "N–AlEt₂* + NH₃ → N–AlEt(NH₂)* + C₂H₆", "notation": "A star marks what is bound to the surface. The atoms before a grafted atom count the surface's hydrogens that its ligands have taken, and it may be bonded to more. Et is ethyl.", "molecules": ["AlEt₃, triethylaluminium", "NH₃, ammonia", "C₂H₆, ethane"], "structure_from": "r²SCAN+rVV10 in our DFT code relaxed it, after a search with a learned potential. In that functional the step's energy is -1.25 eV, where a negative one is downhill. That doesn't show that the step occurs, and the product may have lower forms.", "series": ["Core levels after a step on several surfaces: first AlEt₃ monomer binds at X–H and loses Et as C₂H₆; and in this step NH₃ replaces the grafted group's Et with NH₂, releasing C₂H₆, changing the surface", "Core levels after a step on β-Si₃N₄(0001) with 6.0 NH₂ and 6.0 NH per nm²: first MEt₃ binds at N–H and loses Et as C₂H₆; and in this step NH₃ replaces the grafted group's Et with NH₂, releasing C₂H₆, changing the central atom M", "Core levels after a step on β-Si₃N₄(0001) with 6.0 NH₂ and 6.0 NH per nm²: first AlL₃ binds at N–H and loses L as HL; and in this step NH₃ replaces the grafted group's L with NH₂, releasing HL, changing the ligand L", "Core levels after a step on β-Si₃N₄(0001) with 6.0 NH₂ and 6.0 NH per nm²: first AlEt₃ monomer binds at N–H and loses Et as C₂H₆; and in this step HY replaces the grafted group's Et with Y, releasing C₂H₆, changing the molecule HY"], "slab": "The slab was cut from the bulk crystal, with five atomic planes. Its lowest layers are held at the bulk's places, and their cut bonds are capped with H. Its top was annealed with the learned potential PET-MAD-S 1.6, and r²SCAN+rVV10 then chose among several forms. Here its cell has 45 Si, 70 N, 51 H, Al and 2 C in all, on 1.50 nm², which makes 0.67 of the added species per nm². The crystal's own narrow channels run straight through the slab, to its held back.", "definition": "A binding energy is the energy that takes one electron out of that atom's core shell, with the other electrons relaxed and the nuclei held, as in the main line of an X-ray photoelectron spectrum (XPS). It counts from the clean face's vacuum level, with the substrate's own lines held where they are on the clean face, as spectra are aligned in practice. A measured spectrum counts from the sample's Fermi level, and so lies several eV lower, so it's the distances between the lines here, the substrate's included, that compare with one. A shift is this line less the other, so that a positive one is a higher binding energy. Its initial-state part is the change in the depth of the shell's Kohn–Sham level without a hole, and its final-state part is the rest, which is negative where the hole is better screened. Satellites, multiplets and vibrations are left out.", "method": "Plane-wave PAW DFT in VASP 6.6.1, in r²SCAN, HSE06 and PBEsol, all on that one structure, with a cutoff of 450 eV, real-space projectors, Gaussian smearing of 0.05 eV, the Γ point, and the Coulomb kernel cut off across the vacuum. The PAW files are Si_GW, N_GW, H, Al_GW and C. Each energy is the difference of two self-consistent total energies, with and without the hole (ΔSCF). The hole is spherical and has no spin, and the rest of the core is frozen. The runs have no spin. The electron leaves the slab. Our own classical correction turns the thin slab, with a hole in every cell, into a thick solid with one hole. It treats the hole as a charge in a layered dielectric (after Komsa and Pasquarello, Phys. Rev. Lett. 110, 095505, 2013), whose permittivity is the slab's own answer to a field in r²SCAN. With a hole the bands' fillings are held, with few or no empty bands, so VASP's warnings of too few bands and of their order are expected. The energy is minimised until a step gains under 3 meV, or for at most 16 steps (twice, if those still gain over 30), in PBEsol from the ground state's orbitals, and then in each other functional from the last one's. That aims at the state which grows out of the ground state, though where the hole pulls an empty level down, electrons can drift into it. Charges are Bader's, from critic2, and count the hole's own. They're only a rough guide to a shift, since a hole makes its atom's basin swell, and the border between two atoms of one element moves easily. So a species' gain of Bader electrons overstates what the hole draws from the slab, most of all where its atom is bonded to the surface. A bond here is a distance within about 0.4 Å of the sum of two covalent radii. For H that is 0.3 Å, so a line's fragment may be named without an H that bridges to the surface.", "scale": "The calculation gives only differences, so each functional is made to match one measured line of each element, which no shift depends on: Al 2p3/2 at 72.7 eV from the Fermi level in aluminium (as given by Preobrajenski et al., 2021), with HSE06 made to match r²SCAN on AlCl3 gas instead; N 1s at 405.52 eV in NH3 gas (as given by Jana and Herbert, 2023); C 1s at 290.84 eV in CH4 gas (as given by Wang and Chong, 2025); Si 2p3/2 at 107.1 eV in SiH4 gas (our estimate from the 107.3 eV that Ozaki et al., 2016 give for Si 2p, which we take for the doublet's centre). ", "known_errors": "Our lab check was on OH, water and small molecules on oxides, half of them on TiO₂. r²SCAN missed 14 measured shifts between two lines of one element in one sample by 0.30 eV on average, or 11% of their mean size (HSE06 by 0.31 eV and PBEsol by 0.29 eV), and by 1.1 at most, and had the right sign in 14 of the 14 of 0.2 eV or more. It missed 4 distances between lines of unlike elements by 0.34 eV on average, or 0.16% (HSE06 by 0.26 eV and PBEsol by 0.53 eV), and by 0.5 at most. That met our own marks. It had no case like this one, with such a species on this sort of substrate, so these values' errors may be larger. The scale of Al is set in a metallic crystal, and carries over to other materials less well. On such scales r²SCAN's binding energies of gases were off from measurements by -0.1 to +0.1 eV for Sn, -1.2 to -0.3 eV for Ti, -1.1 to -0.3 eV for Cr, +0.3 to +0.4 eV for Fe and +0.2 to +0.9 eV for Co (at most 0.3%), and no other element was tested. A distance between such a line and another element's has that error too, and shifts between like compounds should be surer. On the molecules by which we chose the PAW files, r²SCAN's shifts differed on average from those of all-electron PySCF, whose whole core relaxes, by 0.15 eV for Al (6%; 6 molecules; 0.09 eV in the final-state part alone), 0.04 eV for N (1%; 8 molecules; 0.02 eV in the final-state part alone), 0.05 eV for C (1%; 10 molecules; 0.03 eV in the final-state part alone) and 0.18 eV for Si (7%; 6 molecules; 0.11 eV in the final-state part alone). In tests on a few insulators and semiconductors, a line moved by 0.03 eV on average and 0.16 at most with the holes twice as far apart, at the same coverage (21 holes, in PBEsol); by 0.03 eV on average and 0.10 at most with a thicker slab (9 holes, in PBEsol); by 0.01 eV on average and 0.08 at most with a finer k-mesh (15 holes, in PBEsol); by 0.03 eV on average and 0.13 at most with a cutoff of 600 eV and exact projectors (9 holes, in r²SCAN). Between our thin slabs of one compound, the distance of the substrate's own lines from each other varies by up to about 0.4 eV (0.7 in SrTiO₃). No shift of a surface species from a free molecule was checked against measurements, and such a one also has the error of the face's vacuum level. The lines are for this coverage, and include the field of the species in the other cells. In three PBEsol tests outside metals, a quarter of the coverage moved a line by 0.14 to 0.37 eV, or 14 to 27% of the species' change to the vacuum level. A line also depends on its structure: bonds 0.02 Å shorter moved one molecule's Hf 4f by 0.22 eV.", "substrate": {"about": "Its own lines are of a hole on one atom near the clean slab's middle, which is only 4 Å under its outermost atoms, moved by their initial-state shifts to the mean of that element's atoms there.", "binding_energy_eV": {"Si 2p3/2": {"r²SCAN": 104.67, "HSE06": 104.68, "PBEsol": 104.55}, "N 1s": {"r²SCAN": 400.42, "HSE06": 400.44, "PBEsol": 400.55}}, "standard_deviation_of_those_atoms'_levels_in_r²SCAN_eV": {"Si": 0.05, "N": 0.1}, "electronic_permittivity_in_the_slab's_middle_in_r²SCAN": 4.0, "change_of_the_vacuum_level_from_the_clean_face's_in_r²SCAN_eV": 0.3}, "lines": [{"line": "Al 2p3/2", "atom": "Al1", "which_is": "Al in C2H7AlN, bonded to N and C, and to 3 N of the surface", "atoms_like_it_with_itself": 1, "bond_lengths_ang": {"N": [1.87], "C": [2.01], "surface N": [1.88, 2.23, 2.23]}, "height_over_the_clean_face's_outermost_heavy_atom_ang": 0.2, "binding_energy_eV": {"r²SCAN": 76.97, "HSE06": 76.9, "PBEsol": 76.82}, "shifts": [{"from": "free AlEt3's Al bonded to 3 C", "eV": {"r²SCAN": -1.94, "HSE06": -1.98, "PBEsol": -2.06}, "initial-state_part_in_r²SCAN_eV": -0.71, "final-state_part_in_r²SCAN_eV": -1.23}], "in_r²SCAN": {"bader_charge_without_and_with_the_hole_e": [2.39, 2.58], "species'_gain_of_bader_electrons_with_the_hole": 0.43, "correction_for_the_hole's_images_already_included_eV": 2.15}}, {"line": "N 1s", "atom": "N2", "which_is": "N in C2H7AlN, bonded to 2 H and Al", "atoms_like_it_with_itself": 1, "bond_lengths_ang": {"H": [1.02, 1.02], "Al": [1.87]}, "hydrogen_bonds": ["accepted from N, 2.26 Å from the H", "accepted from N, 2.26 Å from the H", "accepted from N, 1.92 Å from the H"], "height_over_the_clean_face's_outermost_heavy_atom_ang": 0.8, "binding_energy_eV": {"r²SCAN": 401.72, "HSE06": 401.7, "PBEsol": 401.8}, "shifts": [{"from": "the substrate's own line", "eV": {"r²SCAN": 1.3, "HSE06": 1.27, "PBEsol": 1.25}, "initial-state_part_in_r²SCAN_eV": 0.32, "final-state_part_in_r²SCAN_eV": 0.98}, {"from": "free NH3's N bonded to 3 H", "eV": {"r²SCAN": -3.8, "HSE06": -3.82, "PBEsol": -3.72}, "initial-state_part_in_r²SCAN_eV": -1.4, "final-state_part_in_r²SCAN_eV": -2.4}], "in_r²SCAN": {"bader_charge_without_and_with_the_hole_e": [-1.5, -1.31], "species'_gain_of_bader_electrons_with_the_hole": 0.17, "correction_for_the_hole's_images_already_included_eV": 2.2}}, {"line": "C 1s", "atom": "C3", "which_is": "C in C2H7AlN, bonded to 2 H, C and Al", "atoms_like_it_with_itself": 1, "bond_lengths_ang": {"H": [1.1, 1.1], "C": [1.53], "Al": [2.01]}, "height_over_the_clean_face's_outermost_heavy_atom_ang": 1.9, "binding_energy_eV": {"r²SCAN": 287.42, "HSE06": 287.46, "PBEsol": 287.55}, "shifts": [{"from": "free AlEt3's C bonded to 2 H, C and Al", "eV": {"r²SCAN": -1.95, "HSE06": -1.94, "PBEsol": -1.93}, "initial-state_part_in_r²SCAN_eV": -0.98, "final-state_part_in_r²SCAN_eV": -0.97}], "in_r²SCAN": {"bader_charge_without_and_with_the_hole_e": [-0.54, -1.25], "species'_gain_of_bader_electrons_with_the_hole": 0.14, "correction_for_the_hole's_images_already_included_eV": 2.36}}, {"line": "C 1s", "atom": "C4", "which_is": "C in C2H7AlN, bonded to 3 H and C", "atoms_like_it_with_itself": 1, "bond_lengths_ang": {"H": [1.1, 1.1, 1.1], "C": [1.53]}, "height_over_the_clean_face's_outermost_heavy_atom_ang": 2.6, "binding_energy_eV": {"r²SCAN": 289.0, "HSE06": 289.02, "PBEsol": 289.02}, "shifts": [{"from": "free AlEt3's C bonded to 3 H and C", "eV": {"r²SCAN": -1.35, "HSE06": -1.34, "PBEsol": -1.35}, "initial-state_part_in_r²SCAN_eV": -0.36, "final-state_part_in_r²SCAN_eV": -0.99}], "in_r²SCAN": {"bader_charge_without_and_with_the_hole_e": [-0.04, -1.08], "species'_gain_of_bader_electrons_with_the_hole": 0.11, "correction_for_the_hole's_images_already_included_eV": 2.46}}, {"line": "N 1s", "atom": "N5", "which_is": "surface N bonded to 2 H and Si, and to Al of the species", "atoms_like_it_with_itself": 2, "bond_lengths_ang": {"H": [1.02, 1.02], "Si": [1.78], "species Al": [2.23]}, "hydrogen_bonds": ["donated to N, 2.18 Å from the H"], "height_over_the_clean_face's_outermost_heavy_atom_ang": 0.0, "binding_energy_eV": {"r²SCAN": 402.81, "HSE06": 402.82, "PBEsol": 402.78}, "shifts": [{"from": "the substrate's own line", "eV": {"r²SCAN": 2.39, "HSE06": 2.38, "PBEsol": 2.22}, "initial-state_part_in_r²SCAN_eV": 1.57, "final-state_part_in_r²SCAN_eV": 0.82}], "in_r²SCAN": {"bader_charge_without_and_with_the_hole_e": [-1.66, -1.47], "range_of_the_like_atoms'_initial-state_shifts_from_this_one_eV": [0.0, 0.21], "correction_for_the_hole's_images_already_included_eV": 2.09}}, {"line": "N 1s", "atom": "N6", "which_is": "surface N bonded to 2 Si, and to Al of the species", "atoms_like_it_with_itself": 1, "bond_lengths_ang": {"Si": [1.7, 1.7], "species Al": [1.88]}, "height_over_the_clean_face's_outermost_heavy_atom_ang": -1.4, "binding_energy_eV": {"r²SCAN": 399.93, "HSE06": 399.97, "PBEsol": 400.09}, "shifts": [{"from": "the substrate's own line", "eV": {"r²SCAN": -0.49, "HSE06": -0.47, "PBEsol": -0.46}, "initial-state_part_in_r²SCAN_eV": -0.55, "final-state_part_in_r²SCAN_eV": 0.06}], "in_r²SCAN": {"bader_charge_without_and_with_the_hole_e": [-2.32, -1.72], "correction_for_the_hole's_images_already_included_eV": 1.97}}], "agreement_of_the_functionals": {"shifts_whose_sign_they_agree_on": 7, "shifts_whose_sign_they_disagree_on": 0, "their_mean_span": "0.07 eV, or 4% of the shifts' mean size"}, "clean_face's_top_atoms'_binding_energies_in_r²SCAN_eV": ["N bonded to 2 H and Si, 0.0 Å deep: 402.16", "N bonded to H and 2 Si, 1.5 Å deep: 400.95", "N bonded to 3 Si, 1.2 Å deep: 400.59", "N bonded to 3 Si, 2.9 Å deep: 400.64"], "structure": {"about": "In Å, with z along the outward normal. The atoms with lines are numbered, and the rest of the species and the slab's nearest atoms follow.", "cell_ang": [[13.158, 0.0, 0.0], [-6.579, 11.395, 0.0], [0.0, 0.0, 23.0]], "atoms": ["Al1 0.00 0.00 0.00", "N2 -0.07 -1.79 0.55", "C3 0.13 1.07 1.70", "C4 -1.16 1.47 2.42", "N5 -2.22 -0.11 -0.22", "N6 0.11 0.89 -1.65", "H -1.77 0.59 2.66", "H -1.00 1.99 3.37", "H -1.80 2.12 1.80", "H 0.68 0.39 2.37", "H 0.78 1.95 1.61", "H 0.73 -2.04 1.12", "H -0.86 -1.93 1.17", "H -2.57 0.38 0.60", "H -2.54 -1.08 -0.18", "Si 0.60 0.06 -3.05", "Si -0.52 2.47 -1.65", "Si -2.86 0.69 -1.67", "H -0.14 -3.67 0.17", "H -0.57 3.19 0.56", "H 1.45 -2.61 -0.90", "N 2.23 -0.09 -0.18", "H -1.50 -2.59 -1.01", "H 2.29 0.87 0.14", "H 2.65 -0.65 0.55", "H 0.84 3.69 -0.16", "H -3.78 3.32 0.63", "N -0.14 3.49 -0.31", "N -2.24 2.28 -1.50", "N -0.04 3.26 -3.12", "N -0.06 -1.56 -3.01", "N 2.33 -0.14 -3.09", "N 0.16 0.85 -4.55", "N -2.47 -0.18 -3.11", "N -2.25 -2.61 -1.69", "N 0.08 -4.63 -0.10", "N -4.57 0.83 -1.69"]}, "run_times": ["the ground state of a slab in VASP, in PBEsol and then r²SCAN and then HSE06, with its answer to a field (169 atoms): 1,087 s on 16 vCPUs (Intel Xeon).", "a core hole of a slab in VASP, in PBEsol and then r²SCAN and then HSE06, 6 runs (169 atoms): 729 to 1,229 s each on 16 vCPUs (AMD EPYC, Intel Xeon)."]}